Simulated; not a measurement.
{"guest": "Ta", "face": "tetragonal MoSi₂(110)", "about": "Ta in place of Si, from the face inwards. That bears on whether it gathers at the face of a growing film of MoSi2, or is buried in it. The face was cut from the crystal with a = 3.22, c = 7.87 Å, with Mo and Si outermost.", "method": "Plane-wave PAW DFT in VASP 6.6.1, with its usual datasets at 450 eV. rev-vdW-DF2 made the structures, from the proposals of the learned potential PET-MAD. RPBE, BEEF-vdW and r²SCAN+rVV10 are single points on those, with all lengths scaled to each one's own lattice. The face is an ideal one, in a small cell with no other defect, and energies are electronic unless they say otherwise. The slab is Mo18Si36, 11.4 Å thick with its lowest 18 atoms held, in a cell of 0.54 nm² by 24.9 Å. Its k-mesh is 3×3 for structures and 5×5 for energies, which are extrapolated from a Gaussian smearing of 0.2 eV, and have a dipole correction. The slab's runs have no spin, and each state was tested for a magnet from one start in rev-vdW-DF2. Against rev-vdW-DF2's, lengths are +0.5% in RPBE, +0.0% in BEEF-vdW, -0.5% in r²SCAN+rVV10. The guest is counted from solid Ta, and the atom that it replaces from solid Si, which needn't be in equilibrium with this compound.", "search": "One Si atom was replaced in each of 3 of its planes. At each site, PET-MAD relaxed 32 starts up to 1.5 Å off the site, and DFT the lowest one or two that stayed within 2.4 Å of it and left the other atoms on theirs. Any structure in which whole planes of the film had slid was set aside, even if lower, since these values are for the unfaulted film. The guest may be lower between the atoms, on top of the face, or where a neighbour has filled the site, none of which is sought here, and nor is any barrier.", "known_errors": ["Our check against measurements, mostly quoted ones, had only lone atoms in pure metals, with no halogen and only two on a lattice site. It added the interstitials' zero-point energies. For the deepest H's energy against the enthalpy of solution in the bulk, in 14 cases (H), rev-vdW-DF2 was off by a mean 0.11 eV (24% of their mean size), and by 21% in the changes between them, which met our mark. The first figure is 42% in RPBE, 52% in BEEF-vdW and 23% in r²SCAN+rVV10. For the face's state against the deepest, beside the enthalpy of segregation, in 15 cases (C, S, Si and H), rev-vdW-DF2 was off by a mean 0.29 eV (23% of their mean size), and by 56% in the changes between them, which missed our mark. The first figure is 25% in RPBE, 25% in BEEF-vdW and 30% in r²SCAN+rVV10. Those on a lattice site were off by 0.70 eV (50%) and 0.75 eV (79%), against measurements that we had marked beforehand as weak.", "In random samples, the differences between a case's states and tops moved by a mean 0.01 eV (1% of their mean size) and at most 0.10 eV, in 174 cases, with two more k-points each way in rev-vdW-DF2. Lone atoms' formation energies then moved by a mean 0.01 eV (1% of their mean size) and at most 0.14 eV, in 171 cases. The Bader charges' grid wasn't tested.", "Our DFT code, a second code with its own datasets, differed on the energies between states and tops by a mean 0.02 eV (1% of their mean size) and at most 0.14 eV, in 122 cases, and in r²SCAN+rVV10 by a mean 0.02 eV (1% of their mean size) and at most 0.15 eV, in 122 cases. It didn't repeat the formation energies.", "On lattice sites, a larger slab moved those differences in rev-vdW-DF2 by a mean 0.11 eV (13% of their mean size) and at most 0.53 eV, in 18 cases, and the formation energies by a mean 0.09 eV (5% of their mean size) and at most 0.59 eV, in 20 cases.", "Between the atoms, a larger slab moved those differences in rev-vdW-DF2 by a mean 0.08 eV (4% of their mean size) and at most 0.37 eV, in 9 cases, and the formation energies by a mean 0.05 eV (4% of their mean size) and at most 0.20 eV, in 9 cases.", "With three times the starts, on the same potential, 1 of 119 states and 1 of 15 tops were new or over 0.05 eV lower."], "sites": [{"site_under_the_outermost_atoms_Å": 0.0, "the_guest_lies": "in the site", "formation_energy_eV": {"rev-vdW-DF2": 0.47, "RPBE": 0.44, "BEEF-vdW": 0.49, "r²SCAN+rVV10": 0.5, "range": "0.06 eV, 13% of their mean size", "signs": "agree"}, "energy_over_that_at_4.5_Å_eV": {"rev-vdW-DF2": -1.66, "RPBE": -1.7, "BEEF-vdW": -1.71, "r²SCAN+rVV10": -1.77, "range": "0.11 eV, 6% of their mean size", "signs": "agree"}, "in_rev-vdW-DF2": {"move_off_the_site_Å": 0.14, "height_over_the_clean_face's_outermost_atoms_Å": 0.13, "nearest_neighbours_Å": {"Si": [2.59, 2.64, 2.64, 2.74], "Mo": [2.69, 2.7, 2.7, 2.74]}, "bader_charge_e": 0.8, "largest_move_of_a_film_atom_Å": 0.14, "it_and_its_neighbours_Å": "Ta 0.00 0.00 0.13; Si 1.29 -2.24 0.14; Si 1.29 2.30 0.12; Si -2.64 0.04 0.12; Mo -1.34 2.32 -0.12; Mo 2.69 0.00 -0.10; Mo -1.35 -2.33 -0.10; Si -0.67 1.16 -2.26; Mo 0.66 -1.14 -2.27"}}, {"site_under_the_outermost_atoms_Å": 2.3, "the_guest_lies": "in the site", "formation_energy_eV": {"rev-vdW-DF2": 1.68, "RPBE": 1.7, "BEEF-vdW": 1.75, "r²SCAN+rVV10": 1.85, "range": "0.17 eV, 10% of their mean size", "signs": "agree"}, "energy_over_that_at_4.5_Å_eV": {"rev-vdW-DF2": -0.44, "RPBE": -0.44, "BEEF-vdW": -0.45, "r²SCAN+rVV10": -0.42, "range": "0.03 eV, 7% of their mean size", "signs": "agree"}, "in_rev-vdW-DF2": {"move_off_the_site_Å": 0.17, "height_over_the_clean_face's_outermost_atoms_Å": -2.1, "nearest_neighbours_Å": {"Mo": [2.54, 2.65, 2.69, 2.69, 2.82], "Si": [2.65, 2.67, 2.67, 2.74, 2.78, 3.09, 3.1]}, "bader_charge_e": 0.86, "largest_move_of_a_film_atom_Å": 0.28, "it_and_its_neighbours_Å": "Ta 0.00 0.00 -2.10; Mo 0.70 -1.22 0.02; Si 1.32 -2.30 -2.24; Mo -1.32 2.29 -2.27; Si 1.35 2.30 -2.25; Si -2.67 -0.02 -2.25; Mo 2.68 -0.05 -2.31; Mo -1.30 -2.34 -2.31; Si -0.69 1.19 0.27; Si -0.65 1.13 -4.55; Mo 0.68 -1.18 -4.56; Si 1.98 1.05 0.04; Si -1.90 -1.19 0.04"}}, {"site_under_the_outermost_atoms_Å": 4.5, "the_guest_lies": "in the site", "formation_energy_eV": {"rev-vdW-DF2": 2.13, "RPBE": 2.14, "BEEF-vdW": 2.2, "r²SCAN+rVV10": 2.27, "range": "0.14 eV, 6% of their mean size", "signs": "agree"}, "in_rev-vdW-DF2": {"move_off_the_site_Å": 0.1, "height_over_the_clean_face's_outermost_atoms_Å": -4.45, "nearest_neighbours_Å": {"Mo": [2.63, 2.66, 2.67, 2.67, 2.74], "Si": [2.65, 2.67, 2.67, 2.68, 2.73, 3.19, 3.19]}, "bader_charge_e": 0.88, "largest_move_of_a_film_atom_Å": 0.13, "it_and_its_neighbours_Å": "Ta 0.00 0.00 -4.45; Mo 0.69 -1.20 -2.21; Si 1.33 -2.30 -4.52; Mo -1.33 2.30 -4.54; Si -2.67 0.00 -4.53; Si 1.34 2.31 -4.53; Mo -1.31 -2.33 -4.54; Mo 2.67 -0.03 -4.54; Si -0.67 1.16 -2.13; Si -0.66 1.15 -6.84; Mo 0.68 -1.17 -6.84; Si -1.94 -1.17 -2.21; Si 1.99 1.10 -2.21"}}], "run_times": ["rev-vdW-DF2 single points on a crystal at several volumes in VASP, 3 runs (1 to 3 atoms): 395 to 444 s each on 16 vCPUs (AMD EPYC).", "RPBE single points on a crystal at several volumes in VASP, 3 runs (1 to 3 atoms): 23 to 72 s each on 16 vCPUs (AMD EPYC).", "BEEF-vdW single points on a crystal at several volumes in VASP, 3 runs (1 to 3 atoms): 386 to 454 s each on 16 vCPUs (AMD EPYC).", "r²SCAN+rVV10 single points on a crystal at several volumes in VASP, 3 runs (1 to 3 atoms): 97 to 568 s each on 16 vCPUs (AMD EPYC).", "a search with the learned potential PET-MAD, 4 runs (54 atoms): 46 to 55 s each on 16 vCPUs (AMD EPYC).", "rev-vdW-DF2 relaxation of a slab in VASP, with the learned potential PET-MAD choosing the steps, 5 runs (54 atoms): 353 to 808 s each on 16 vCPUs (AMD EPYC, Intel Xeon).", "rev-vdW-DF2 single point on a slab in VASP, with Bader's charges by critic2, 4 runs (54 atoms): 416 to 688 s each on 16 vCPUs (AMD EPYC, Intel Xeon).", "RPBE, BEEF-vdW and r²SCAN+rVV10 single points on a slab in VASP, 4 runs (54 atoms): 2,159 to 3,604 s each on 16 vCPUs (AMD EPYC, Intel Xeon).", "rev-vdW-DF2 test for spin in VASP, 4 runs (54 atoms): 1,403 to 6,236 s each on 16 vCPUs (AMD EPYC, Intel Xeon)."]}